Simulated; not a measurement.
{"formula": "Ag6W3O8(TeO3)4", "space_group": "C2/c", "property": "point defect", "of": {"defect": "O vacancy", "site": ["O", "8f", 0.2091, 0.0567, 0.336]}, "method": {"name": "DD-RSH-CAM supercell at one k-point, with the atoms held where r²SCAN left them after a search in PBEsol, and corrected for its size", "program": "VASP 6.6.1, with our DFT code for the band gap and the permittivities, and pydefect 0.10.1 for the correction", "known_error": "Seven anion vacancies' levels were 0.2 eV from measured ones on average."}, "notes": ["Only the nearest neighbours are listed, so longer bonds may be left out.", "The remaining notes are on the crystal's structure and ground state.", "r²SCAN puts Cu's and Ag's filled d levels too high, so such a compound's gap is typically 0.8 to 1.5 eV too narrow, and can close.", "With spin–orbit coupling a gap in r²SCAN is usually too narrow, so it needn't be nearer the real one than the gap without."], "caution": "Some of these results are doubtful; see the notes after them.", "structure": {"cell": {"a": 29.822, "b": 6.733, "c": 9.532, "beta": 91.77}, "sites": [["Ag", "8f", 0.0289, 0.1014, 0.4054], ["Ag", "8f", 0.1062, 0.15, 0.7025], ["Ag", "8f", 0.1846, 0.1819, 0.9814], ["W", "4e", 0, 0.5645, 0.25], ["W", "8f", 0.1648, 0.3074, 0.344], ["Te", "8f", 0.08, 0.3584, 0.037], ["Te", "8f", 0.2293, 0.3687, 0.6455], ["O", "8f", 0.0296, 0.3053, 0.1482], ["O", "8f", 0.0329, 0.2726, 0.6518], ["O", "8f", 0.0463, 0.4968, 0.8893], ["O", "8f", 0.0828, 0.1156, 0.9465], ["O", "8f", 0.1248, 0.1861, 0.2304], ["O", "8f", 0.1473, 0.4392, 0.8369], ["O", "8f", 0.1499, 0.2374, 0.5163], ["O", "8f", 0.2075, 0.367, 0.1743], ["O", "8f", 0.2091, 0.0567, 0.336], ["O", "8f", 0.2278, 0.4119, 0.4474]], "relaxed_in": "r²SCAN", "starting_structure": "a measured one from the Crystallography Open Database"}, "values": {"host_band_gap_eV": 4.98, "stable_charges": [2, 0], "further_charges_may_be_stable": true, "transition_levels": [{"charges": "+2/0", "above_valence_band_eV": 2.54, "below_conduction_band_eV": 2.44}]}, "ground_state": {"method": "r²SCAN", "program": "our DFT code", "energy_above_hull_meV_per_atom": 10, "magnetic_order": "none"}, "notes_on_the_results": {"notes": ["Charges from +2 to −4 were calculated, in a supercell of 132 atoms whose images lie 11.7 Å apart. There, at one mean-value k-point, away from Γ, VASP relaxed 21 defect structures with PBEsol, and then, with r²SCAN, the best at each charge that the defect held. A relaxation stops, often at its first step in the second functional, once it is predicted to gain under 4 meV more in the first or 8 meV in the second, and that gain is counted. One that runs out of steps may have up to 50 meV left. The size correction (after Kumagai and Oba) uses a static permittivity of 17 to 28 by axis. Of three sites it is on the one that is lowest at a charge of +2, by 0.60 and 0.62 eV in PBEsol. Its other charges were started only there, and on another site its levels may differ. Of the ten sites that O has, only three were calculated.", "VASP then ran DD-RSH-CAM on eight of the defect's structures and on the perfect cell, with the atoms held. Those are the states that were stable in r²SCAN or might become so, and the hybrid hasn't tested any other charge. The valence-band top is the perfect cell's highest level, moved by r²SCAN's step from its k-point to the true top, and the gap of 5.0 eV is DD-RSH-CAM's by our DFT code. These values leave out spin–orbit coupling, which narrows the ground state's gap by 0.11 eV. DD-RSH-CAM's share of exact exchange falls from 100% at short range to 21% at long range, which is the inverse of the crystal's electronic permittivity, and is half way between at 0.4 Å. Where a band edge is made of d levels whose shell isn't full, DD-RSH-CAM's gap can be far too wide: by 1 to 3 eV in the monoxides from MnO to NiO (Liu et al., 2020, J. Phys.: Condens. Matter 32, 015502). In our tests it is 0.7 eV too wide in TiO₂, whose shell is empty, and in LiCoO₂, whose cobalt has no moment, it is 6.5 eV where HSE06 gives 4.2.", "The study in r²SCAN has these doubts. A charge more negative than −2 would be unusual for this defect, and isn't counted. Whether a charge more negative than 0 is stable isn't known, since that turns on an energy that this method can't give. The hybrid ran only on its structures, so a level beside a charge of −4 isn't settled here either.", "As the Fermi level rises through the gap, the defect's charge seems to go from +2 to 0, then −4. (+2/0) lies 2.54 eV above the valence-band top and 2.44 eV below the conduction-band bottom. It takes more than one electron at once (negative U), and there the charge +1 lies 0.74 eV higher. (0/−4) isn't settled, and came out 3.40 eV above the valence-band top and 1.58 eV below the conduction-band bottom. It takes more than one electron at once (negative U), and there the charge −1 lies 0.75 eV higher, −2 lies 0.11 eV higher and −3 lies 0.53 eV higher.", "Counting from the valence-band top, the study from r²SCAN's energies, in HSE06's gap of 3.9 eV, has (+2/0) at 1.59 eV; (0/−4) at 2.50 eV. That puts (+2/0) 2.29 eV and (0/−4) 1.39 eV below HSE06's conduction-band bottom. Not all of that study's levels are settled.", "At a charge of +2, one Ag atom nearby moves 1.7 Å, and then has 4 O at 2.21 to 2.66 Å. At a charge of 0, one Ag atom nearby moves 1.3 Å, and then has 2 O at 2.11 Å, while one other Ag atom moves 0.9 Å towards the site. At a charge of −4, one Ag atom nearby moves 2.8 Å towards the site, and then has 6 O at 2.44 to 2.93 Å and 1 Te at 2.82 Å.", "At a charge of −4, DD-RSH-CAM leaves a force of 1.7 eV/Å, net of any in the perfect cell, on an atom, so that state might gain up to some tenths of an eV by relaxing.", "At a charge of −4 the defect has more electrons than its kind usually holds. The extra electrons may be trapped on the host's atoms beside it, and no run shows whether they would be lower if trapped far away.", "The remaining notes are on the crystal's structure and ground state.", "The ground state's band edges weren't searched for again with spin–orbit coupling, so its gap with that may be too wide."]}, "run_times": {"this_property": ["Our DFT code, r²SCAN DFPT permittivity and Born charges with their ground state (66 atoms, 25 k-points, further k-points of its own for the field's response): 2.0 min on 16 vCPUs (AMD EPYC).", "Our DFT code, RPA@r²SCAN dielectric matrix at one q-point with its ground state (66 atoms, 3 k-points, 3,990 empty bands, 100 eV screening cutoff): 17 min on 16 vCPUs (Intel Xeon).", "Our DFT code, DD-RSH-CAM single point (66 atoms, 6 k-points): 11 min on 32 vCPUs (Intel Xeon).", "Our DFT code, DD-RSH-CAM's screened stand-in single point with band energies (66 atoms, 6 k-points, bands at 5 k-points): 14 min on 32 vCPUs (Intel Xeon).", "Our DFT code, r²SCAN single point (66 atoms, 15 k-points): 19 s on 16 vCPUs (AMD EPYC).", "Our DFT code, HSE06 single point with band energies (66 atoms, 6 k-points, bands at 5 k-points): 8.6 min on 32 vCPUs (AMD EPYC).", "Our DFT code, r²SCAN single point with band energies (66 atoms, 25 k-points, bands at 4 k-points): 22 s on 16 vCPUs (AMD EPYC).", "Our DFT code, r²SCAN DFPT Γ-point phonons, permittivity and Born charges with their ground state (66 atoms, 25 k-points, further k-points of its own for the field's response): 34 min on 16 vCPUs (AMD EPYC).", "pydefect, finite-size charge corrections, 39 runs: 2 to 9 s each on 4 vCPUs, summing to 1.9 min.", "Its runs, timed or not, include those on the perfect crystal, and the semilocal search for the defect's structures."]}}